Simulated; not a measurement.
{"formula": "SrTa2N4", "space_group": "Cmcm", "property": "refractive index and optical absorption", "method": {"name": "r²SCAN by independent particles, moved to HSE06's gap, without excitons, local fields, phonons or spin–orbit coupling", "program": "dft", "known_error": "In our tests on 54 crystals with direct gaps over 1.2 eV, it missed the refractive index measured below the gap by 3% on average, while Abbe numbers were about a quarter too high, and absorption near the edge was often only half the measured."}, "notes": ["The onsets share the error of HSE06's gap. In our tests on 150 semiconductors to which it gave 1 to 4 eV, HSE06 missed the measured gap by 0.3 eV on average, and was up to about 1 eV too narrow in ionic ones.", "Coordinates of k are in the reciprocal axes of the conventional cell."], "caution": "Some of these results are doubtful; see the notes after them.", "structure": {"cell": {"a": 3.131, "b": 10.521, "c": 10.651}, "sites": [["Sr", "4c", 0, 0.1102, 0.25], ["Ta", "8f", 0, 0.3648, 0.074], ["N", "4a", 0, 0, 0], ["N", "4c", 0, 0.4245, 0.25], ["N", "8f", 0, 0.2547, 0.6038]], "relaxed_in": "r²SCAN", "starting_structure": "a calculated one from the Alexandria database"}, "values": {"refractive_index_at_long_wavelengths": 3.07, "electronic_permittivity": 9.43, "refractive_index_at_589_nm": 3.47, "refractive_index_at_589_nm_by_polarisation": {"along a": 3.96, "along b": 3.0, "along c": 3.4}, "birefringence_at_long_wavelengths": 0.458, "birefringence_at_589_nm": 0.962, "abbe_number": null, "onset_of_direct_absorption_at_1_per_μm_eV": 1.47, "onset_above_band_gap_eV": 0.32, "onset_of_direct_absorption_at_10_per_μm_eV": 2.37, "direct_absorption_at_589_nm_per_μm": 4.3, "efficiency_of_an_ideal_solar_cell_0.5_μm_thick_by_direct_absorption_percent": 23.1}, "ground_state": {"method": "r²SCAN", "program": "dft", "energy_above_hull_meV_per_atom": 3, "magnetic_order": "none"}, "notes_on_the_results": {"notes": ["Every transition is moved up by 0.52 eV, which makes the least direct gap 1.43 eV, as in HSE06. The band gap in HSE06 is 1.15 eV, and without phonons nothing is absorbed between the two.", "The transition across r²SCAN's least direct gap, at a point near k = (0, 0.91, 0.32), is weak: its Kane energy 2|p|²/m is 0.06 eV, as a mean over polarisations (0.00 along a, 0.19 along b and 0.00 along c). The first transition at that point whose mean Kane energy is 1 eV or more lies 1.74 eV higher.", "Some polarisation reaches 1 per μm at 1.43 eV, and at 2.25 eV all of them do, a spread of 0.82 eV. By axis, it is first reached at 1.47 eV along a, 1.43 eV along b and 2.25 eV along c.", "Up to 8 eV, the mean ε₂, smoothed, has peaks of 11 at 4.1 eV and 9.1 at 5.4 eV.", "Light of 589 nm lies above the direct gap, so the index there is the real part of a complex one, which we haven't tested and which can change fast with the wavelength. The mean index rises by 0.1427 from 656 to 486 nm, for an Abbe number of 17.3, which doesn't count, since the crystal absorbs at or near those wavelengths.", "Sunlight (AM1.5G) offers 42.3 mA/cm² above the band gap of 1.15 eV, of which a film 500 nm thick on a mirror, with no reflection at its front, absorbs 29.5 by direct transitions. With only the radiative loss of a perfect absorber with that gap, a film's efficiency would be 23.1%.", "The remaining notes are on the crystal's structure and ground state.", "At its size, the gap in r²SCAN is typically 20 to 40% too narrow, by our tests, and can be under half the real one."]}, "run_times": {"this_property": ["HSE06 single point with band energies (14 atoms, 96 k-points, bands at 3 k-points): 33 s on 16 vCPUs (AMD EPYC).", "r²SCAN single point with independent-particle optics, 2 runs (14 atoms, 192 k-points): 26 s (1 k-point for the optics, 49 empty bands) and 7.3 min (70 empty bands) on 4 vCPUs (AMD EPYC).", "Together these used 40 vCPU-minutes."]}}